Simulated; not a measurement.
{"formula": "K2LiFeCl6", "space_group": "Fm-3m", "property": "magnetic ground state among collinear orders", "method": {"name": "r²SCAN+U (U = 2.5 eV on Fe)", "program": "dft", "known_error": "On oxides and halides with a U in our tests, it told rightly whether a magnet has a net moment or is an antiferromagnet in 158 of 184, missed measured ordered moments by 0.3 μB on average, and gave an order to 10 of 11 that really have none. Its competing phases and elements may have used any of our builds. Put on one zero, their energies agreed within 0.13 meV per atom in nine of ten, but about one magnetic run in fifty ended in another state."}, "notes": ["The moments are spins alone, and a site's is that within a sphere whose radius is about 0.4 of its atom's shortest bond.", "In our tests on five chlorides and bromides, the gap in r²SCAN with a U was up to 1.5 eV too narrow."], "caution": "Some of these results are doubtful; see the notes after them.", "values": {"magnetic_order": "antiferromagnetic", "kind_of_order_is_decided_in_this_method": true, "net_moment_μB_per_formula_unit": 0.0, "site_moments_μB": {"Fe": [4.07, -4.07], "Cl": [0.09, -0.09]}, "list_of_orders": [{"order": "the ground state's order (spins opposed in 2/3 of the Fe–Fe pairs at 6.96 Å)", "energy_meV_per_magnetic_atom": -10.2}, {"order": "spins opposed in half of the Fe–Fe pairs at 6.96 Å", "energy_meV_per_magnetic_atom": -7.7}, {"order": "parallel spins", "energy_meV_per_magnetic_atom": 0}, {"order": "no moments", "energy_meV_per_magnetic_atom": 3089}]}, "structure": {"cell": {"a": 9.844}, "sites": [["K", "8c", 0.25, 0.25, 0.25], ["Li", "4a", 0, 0, 0], ["Fe", "4b", 0.5, 0.5, 0.5], ["Cl", "24e", 0.2573, 0, 0]], "relaxed_in": "r²SCAN+U (U = 2.5 eV on Fe)", "starting_structure": "a calculated one from the Open Quantum Materials Database"}, "ground_state": {"method": "r²SCAN+U", "program": "dft", "energy_above_hull_meV_per_atom": 9}, "notes_on_the_results": {"notes": ["By their coarse meshes of k-points, the list's energies can be several meV off.", "Another structure of this formula, one from our own calculations in space group P2_1/c, lies 6 meV per atom below the crystal.", "Spins are opposed in 2/3 of the Fe–Fe pairs at 6.96 Å and in none at 9.84 Å. The spins form alternating (100) layers, 4.9 Å apart. With its spins parallel, the net moment is 5.00 μB per formula unit, which counts the spin outside the spheres too.", "This is the lowest state found from four collinear starts. The list's distances and energies, per Fe, are from rougher runs with fewer k-points, on the structure relaxed from parallel spins. With the full k-points, and relaxed only where that promised a gain, this state lies 10.1 meV per Fe below parallel spins. Relaxing this order promised next to no gain, so its structure is the one to which the parallel start relaxed. In the list, the state at +3089 is a metal."]}}